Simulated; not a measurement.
{"formula": "Ba2Ni7F18", "space_group": "P-1", "property": "relaxed structure and formation energy", "method": {"name": "r²SCAN+U (U = 2.4 eV on Ni)", "program": "dft", "known_error": "On oxides and halides with a U in our tests, it missed measured formation enthalpies by 0.03 eV per atom and volumes by 1% on average. Its competing phases and elements may have used any of our builds. Put on one zero, their energies agreed within 0.13 meV per atom in nine of ten, but about one magnetic run in fifty ended in another state."}, "notes": ["A learned potential took the relaxation's first steps, and DFT finished it. No distortion of lower symmetry was looked for, except any that an order of spins or orbitals brings, so the crystal may be unstable against one.", "The hull is built from a list of measured and predicted phases of these elements, in the same method. Most of those were relaxed by a learned potential and then loosely by DFT, which in a few left the potential's cell as it was.", "The energies of the metals with a U, and of O₂, F₂ and Cl₂, each have a shift that is fitted to measured formation enthalpies.", "In our tests on fluorides of Cr and Co, the method favoured the metal's higher valence by about 0.2 eV per metal atom, which bears on the energy above the hull.", "A label such as Ni1 counts that element's sites, in the structure's order.", "The formation energy is relative to bcc Ba, Ni's fitted energy and F₂'s fitted energy.", "Our list of phases has no other structure of this formula, so none was compared.", "In our tests on five chlorides and bromides, the gap in r²SCAN with a U was up to 1.5 eV too narrow. We have tested no fluoride, whose gap may be several eV too narrow.", "r²SCAN+U can choose the wrong magnetic order, or give one to a crystal that really has none."], "structure": {"cell": {"a": 6.922, "b": 7.225, "c": 7.446, "alpha": 94.44, "beta": 93.24, "gamma": 115.76}, "sites": [["Ba", "2i", 0.3132, 0.6928, 0.1339], ["Ni", "1a", 0, 0, 0], ["Ni", "2i", 0.1818, 0.3848, 0.6962], ["Ni", "2i", 0.1903, 0.8769, 0.6823], ["Ni", "2i", 0.3948, 0.2786, 0.3825], ["F", "2i", 0.0807, 0.2833, 0.929], ["F", "2i", 0.0964, 0.1249, 0.2602], ["F", "2i", 0.0986, 0.6055, 0.7796], ["F", "2i", 0.1084, 0.7717, 0.4257], ["F", "2i", 0.283, 0.0077, 0.9436], ["F", "2i", 0.2953, 0.1754, 0.6212], ["F", "2i", 0.318, 0.5128, 0.4727], ["F", "2i", 0.4802, 0.5615, 0.8232], ["F", "2i", 0.4957, 0.9224, 0.6812]], "relaxed_in": "r²SCAN+U (U = 2.4 eV on Ni)", "before_relaxation": {"source": "a measured one from the Crystallography Open Database", "space_group": "P-1", "cell": {"a": 6.937, "b": 7.229, "c": 7.456, "alpha": 94.37, "beta": 93.16, "gamma": 115.86}, "sites": [["Ba", "2i", 0.3137, 0.6918, 0.1343], ["Ni", "1a", 0, 0, 0], ["Ni", "2i", 0.1811, 0.3849, 0.6959], ["Ni", "2i", 0.1908, 0.877, 0.6823], ["Ni", "2i", 0.3934, 0.2767, 0.3815], ["F", "2i", 0.0797, 0.2819, 0.9276], ["F", "2i", 0.0966, 0.1272, 0.2599], ["F", "2i", 0.1007, 0.6058, 0.7809], ["F", "2i", 0.1067, 0.7699, 0.4272], ["F", "2i", 0.2832, 0.0093, 0.9426], ["F", "2i", 0.2941, 0.1748, 0.6208], ["F", "2i", 0.3202, 0.5133, 0.4739], ["F", "2i", 0.4804, 0.5612, 0.8224], ["F", "2i", 0.4956, 0.9275, 0.6807]]}}, "values": {"formation_energy_eV_per_atom": -2.748, "energy_above_hull_meV_per_atom": 0, "band_gap_eV": 4.8, "gap_is_direct": false, "least_direct_gap_eV": 4.91, "density_g_per_cm3": 5.13, "volume_Å3_per_atom": 12.32, "magnetic_order": "ferrimagnetic", "kind_of_order_is_decided_in_this_method": true, "net_moment_μB_per_formula_unit": 2.0, "dimensions_of_bonding": 3, "is_polar": false, "nearest_neighbours_Å": {"Ni–F": 1.95, "Ba–F": 2.72}, "neighbours": {"Ba": "12 F at 2.72 to 2.93 Å [BaF₁₂ anticuboctahedron]", "Ni1, Ni2, Ni3 and Ni4": "6 F at 1.95 to 2.07 Å [NiF₆ octahedron, angles 79 to 99°]", "F1 and F3": "2 Ni at 1.98 to 2.00 Å (126 to 127° apart) and 2 Ba at 2.82 to 2.93 Å", "F2": "3 Ni (1 at 1.99, 1 at 2.02 and 1 at 2.05 Å)", "F4 and F9": "2 Ni at 1.95 to 1.99 Å (128 to 129° apart) and 1 Ba at 2.72 to 2.81 Å", "F5 and F8": "2 Ni at 2.00 to 2.03 Å (97° apart) and 2 Ba at 2.80 to 2.92 Å", "F6 and F7": "3 Ni at 2.02 to 2.07 Å and 1 Ba at 2.92 to 2.93 Å"}, "shortest_distances_of_other_pairs_Å": {"Ni–Ni": 3.01, "Ba–Ni": 3.55}, "lowest_mixture_of_other_formulas": [{"formula": "Ba2Ni3F10", "space_group": "C2/m", "share_of_atoms": 0.556, "formation_energy_eV_per_atom": -3.089, "structure_is_from": "the Materials Project"}, {"formula": "NiF2", "space_group": "P4_2/mnm", "share_of_atoms": 0.444, "formation_energy_eV_per_atom": -2.309, "structure_is_from": "the Materials Project"}], "energy_above_that_mixture_meV_per_atom": -6}, "measured": ["Measured at an unlisted temperature: a = 6.937 Å, b = 7.229 Å, c = 7.456 Å, α = 94.37°, β = 93.16° and γ = 115.86° (Renaudin et al., Solid State Communications, 1988; COD 1000248). The relaxed volume is 0.3% smaller. In the measured cell, the relaxed fractional coordinates put every atom within 0.04 Å of its measured place.", "Measured: volume 12.29 Å³/atom (diffraction)."], "notes_on_the_results": {"notes": ["Through its 12 F, Ba shares faces with 1 Ba and 3 Ni, edges with 2 Ba and 5 Ni, and corners with 7 Ni. Through its 6 F, each Ni shares faces with 0 to 2 Ba, edges with 1 to 2 Ba and 1 to 3 Ni, and corners with 1 to 4 Ba and 4 to 6 Ni (Ni–F–Ni 126 to 132°).", "The relaxed crystal is itself among the listed phases, one from the Materials Project, and the Materials Project or the COD lists a sample in its space group.", "Occupations of the d shells' natural orbitals, out of 1 for each spin, with U = 2.4 eV on Ni: Ni1, majority 1.00 × 5 and minority 1.00 × 3, 0.11, 0.10; Ni2, majority 1.00 × 5 and minority 1.00 × 3, 0.11, 0.10; Ni3, majority 1.00 × 5 and minority 1.00 × 3, 0.11, 0.10; Ni4, majority 1.00 × 5 and minority 1.00 × 3, 0.11, 0.10.", "The band gap runs from the top of the valence bands at a point near k = (−0.29, 0.27, 0.09) in the majority spin to the bottom of the conduction bands at the zone-boundary point k = (0.5, −0.5, 0.5) in the other. The least direct gap within one spin lies at the zone-boundary point k = (0, 0.5, 0). Here k is in the reciprocal axes of the conventional cell."]}, "run_times": {"relaxation_and_ground_state": ["The learned potential PET-OMat, first guess at the structure, which DFT may not use (27 atoms): 10 s on 4 vCPUs (AMD EPYC).", "r²SCAN+U single point, 59 runs: from 9 s (27 atoms, 36 k-points, spin-polarised, light settings) to 55 s (54 atoms, 72 k-points, spin-polarised) on 16 vCPUs (AMD EPYC), summing to 19 min.", "r²SCAN+U relaxation (27 atoms, 36 k-points, spin-polarised, 4 steps): 23 s on 16 vCPUs (AMD EPYC).", "r²SCAN+U single point with band energies, 2 runs (27 atoms, 144 k-points, spin-polarised): 63 s (bands at 75 k-points) and 88 s (bands at 142 k-points) on 16 vCPUs (AMD EPYC).", "Together these used 5.9 vCPU-hours."]}}